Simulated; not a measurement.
{"step": "acac* + N2H4* → Hacac* + NH2NH*", "abbreviations": {"Hacac": "acetylacetone (enol), C5H8O2", "acac": "acetylacetonate, C5H7O2"}, "face": "Mo(111)", "about": "Part of a network of reactions for the thermal atomic layer deposition of Mo on itself. The slab was cut from the crystal at rev-vdW-DF2's lattice (a = 3.149 Å), and is 9.7 Å thick, with its lowest 50% of atoms held. In rev-vdW-DF2 its surface energy is 8% above that of the lowest face that was tried, (110). In rev-vdW-DF2's tests of this slab with Cl, CO and an adatom, a finer k-mesh than the energies' moved an energy of adsorption by up to 0.03 eV (1.5%), a wider cell (where the site was the same) by 0.010 eV (0.6%), and more held layers by 0.06 eV (3.7%), where the percentages are of those energies' mean size.", "method": "Plane-wave PAW DFT in our DFT code. rev-vdW-DF2 made the structures and vibrations, from starts that learned potentials proposed, and r²SCAN+rVV10, optB88-vdW and RPBE are single points on those structures. optB88-vdW is close kin to rev-vdW-DF2, so their agreement shows little, and RPBE has no dispersion, so it binds large fragments too weakly. A star marks what is adsorbed. Each fragment is alone in its cell on a clean face, where a film that grows is crowded and rough. Energies are electronic, with no zero-point energy unless they say so. The slab is Mo84, with its lowest 42 atoms held, in a cell of 1.20 nm² by 27.5 Å, with a dipole correction. Its k-mesh is 2×2 shifted for structures and 3×3 shifted for energies, which are extrapolated from a Gaussian smearing of 0.2 eV. Each energy had a search for lower electronic states. rev-vdW-DF2's also tested for a magnet, and the other methods have spin only where it found one. Wavenumbers are with the slab held still, so by the reduced mass the stretch of a bond to one of its atoms is too low, by up to about half where that atom is much the lighter. Reactants and products are each at their lowest found, and apart, from runs that aren't among those timed here. Atoms count as bonded within 1.22 times the sum of their covalent radii plus 0.1 Å, and hollows of different stacking aren't told apart.", "search": "The learned potential PET-MAD began 18 scans and 40 guesses with the bonds half made, and refined the lowest, which it also tried at 24 other places. Another learned potential climbed from 32 copies of the lowest tops. DFT tried 5 of the lowest paths, and a lower one may exist. Moves between sites and conformers are taken to be faster than the step. One calculator jumped between all these structures, which is the likely cause of any warning on its trajectory's energy.", "known_errors": ["Against 15 barriers of small molecules on Ru, Rh, Ir and NiAl, derived from measurements (three are those of functionals that match molecular beams, one of them RPBE), the mean absolute error was 0.41 eV (46% of the mean size) in rev-vdW-DF2, 0.50 (55%) in r²SCAN+rVV10, 0.35 (39%) in optB88-vdW and 0.16 (18%) in RPBE. On average rev-vdW-DF2 put the 7 from the gas 0.56 eV (77%) too low, the 5 splittings on the surface 0.29 eV (31%) too low and the 3 recombinations 0.28 eV (22%) too high. In rev-vdW-DF2, 29 differences between them of over 0.2 eV (0.87 on average) were 58% off, and 86% had the right sign. So rev-vdW-DF2 missed our pass mark (0.2 eV and 25%, with differences under 50% off and 85% right in sign). RPBE met it. Trends between faces are barely tested. No measured case had a halogen, a precursor or a large ligand, or was on Mo or a silicide.", "A random 162 steps were searched again on PET-MAD alone, about three times as hard and from another seed. In rev-vdW-DF2 its top was over 0.1 eV lower (about 14% of a typical barrier) in 24, and that much higher in 11. Only 10 of the lower ones were converged saddles that lead to the products, and those were at most 0.5 eV lower.", "As a test of the program alone, VASP made r²SCAN+rVV10 single points on the same structures for 1099 steps of smaller fragments without spin. Its barriers differed from our DFT code's by a mean 0.004 eV (0.6% of their mean size), and by at most 0.03."], "outcome": "The top is a saddle that was converged on DFT's forces, with a negative curvature along its mode. DFT relaxations from its two sides gave the structures before and after it. Those could stop at 0.05 eV/Å, so either may be a shelf and no true minimum.", "top_above_the_reactants_eV": {"rev-vdW-DF2": 0.62, "r²SCAN+rVV10": 0.55, "optB88-vdW": 0.59, "RPBE": 0.71, "range": "0.16 eV, 26% of their mean size (0.07 eV without RPBE)"}, "reaction_energy_eV": {"rev-vdW-DF2": -0.06, "r²SCAN+rVV10": -0.11, "optB88-vdW": -0.07, "RPBE": 0.01, "range": "0.12 eV, of values near zero (0.05 eV without RPBE)", "signs": "too near zero to tell"}, "rates": {"about": "By transition-state theory, at kT/h over the highest in free energy of the top and the two sides, with no tunnelling, diffusion or count of equivalent paths. Where two fragments meet, a constant is per site, and is to be multiplied by both coverages. The adsorbate's atoms vibrate harmonically on a rigid slab, with imaginary modes and those under 50 cm⁻¹ raised to that, which understates the entropy of what is loosely bound.", "°C": [200, 300, 400], "forward": {"rev-vdW-DF2_zero_point_change_to_the_top_eV": -0.13, "rev-vdW-DF2_prefactor_over_the_top_at_300_°C_per_s": "2.8e+12", "log10_rate_constant_per_s": {"rev-vdW-DF2": [7.1, 8.1, 8.7], "r²SCAN+rVV10": [7.9, 8.7, 9.3], "optB88-vdW": [7.4, 8.3, 9.0], "RPBE": [6.2, 7.3, 8.1], "range": [1.7, 1.4, 1.2], "range_without_RPBE": [0.8, 0.6, 0.6]}}, "backward": {"rev-vdW-DF2_zero_point_change_to_the_top_eV": -0.08, "rev-vdW-DF2_prefactor_over_the_top_at_300_°C_per_s": "6.6e+12", "log10_rate_constant_per_s": {"rev-vdW-DF2": [6.4, 7.5, 8.3], "r²SCAN+rVV10": [6.7, 7.8, 8.6], "optB88-vdW": [6.6, 7.7, 8.5], "RPBE": [6.2, 7.4, 8.2], "range": [0.5, 0.4, 0.4], "range_without_RPBE": [0.3, 0.3, 0.3]}}}, "in_rev-vdW-DF2": {"apart": {"acac*": "C to 2 Mo (×2); O to 2 Mo (×2); C to 1 Mo", "N2H4*": "N to 1 Mo (×2)", "Hacac*": "C to 2 Mo (×2); O to 1 Mo (×2); C to 1 Mo", "NH2NH*": "N to 2 Mo; N to 1 Mo"}, "along_the_path": {"before": {"eV_against_the_top_on_the_structures_mesh": -0.5, "parting_N18–H19_Å": 1.04, "forming_O14–H19_Å": 2.24, "bonded": "C to 2 Mo (×2); O to 2 Mo; C to 1 Mo; O to 1 Mo; N to 1 Mo (×2)"}, "top": {"eV_against_the_top_on_the_structures_mesh": 0.0, "parting_N18–H19_Å": 1.48, "forming_O14–H19_Å": 1.11, "bonded": "C to 2 Mo; O to 2 Mo; C to 1 Mo (×2); O to 1 Mo; N to 1 Mo (×2)"}, "after": {"eV_against_the_top_on_the_structures_mesh": -0.47, "parting_N18–H19_Å": 2.36, "forming_O14–H19_Å": 1.0, "bonded": "C to 2 Mo (×2); O to 2 Mo; C to 1 Mo; O to 1 Mo; N to 1 Mo; N to 2 Mo"}}, "at_the_top": {"bonds_to_the_slab_Å": {"C5–Mo(s)": [2.54, 2.59], "O6–Mo(s)": [2.15, 2.16], "C7–Mo(s)": [2.23], "C9–Mo(s)": [2.54], "O14–Mo(s)": [2.16], "N15–Mo(s)": [2.39], "N18–Mo(s)": [2.2]}, "own_bonds_Å": {"C1–C5": 1.51, "C5–O6": 1.37, "C5–C7": 1.43, "C7–C9": 1.46, "C9–C10": 1.53, "C9–O14": 1.44, "N15–N18": 1.48}, "bader_charge_e": -1.73, "bader_charges_e": {"C1": 0.04, "C5": 0.42, "O6": -1.15, "C7": -0.21, "C9": 0.25, "C10": 0.03, "O14": -1.13, "N15": -0.76, "N18": -0.82}, "work_function_eV": {"clean": 4.27, "with_it": 3.34}, "d_band_centre_of_the_bonded_atoms_when_clean_eV": -0.11, "largest_move_of_a_slab_atom_Å": 0.19, "wavenumbers_cm-1": "354i 90 103 124 141 156 176 186 199 211 250 254 266 290 311 350 360 388 453 469 494 537 622 636 707 760 813 829 915 950 986 1008 1029 1043 1087 1135 1144 1186 1223 1283 1319 1344 1346 1375 1398 1416 1426 1434 1531 1711 2824 2883 2927 2959 2986 2999 3025 3207 3249 3320", "structure_Å": "C1 0.00 0.00 2.65; H2 -0.82 0.55 2.14; H3 0.13 0.49 3.63; H4 -0.34 -1.03 2.79; C5 1.29 0.07 1.86; O6 1.51 1.33 1.36; C7 2.27 -0.91 2.18; H8 1.86 -1.70 2.83; C9 3.66 -1.16 1.81; C10 4.30 -2.26 2.65; H11 3.68 -3.16 2.65; H12 4.42 -1.91 3.70; H13 5.29 -2.52 2.27; O14 4.59 -0.06 1.75; N15 5.27 3.34 1.83; H16 5.85 3.03 2.62; H17 4.94 4.30 2.03; N18 4.07 2.48 1.74; H19 4.28 1.01 1.80; H20 3.52 2.64 2.60; Mo(s) 0.90 0.72 -0.62; Mo(s) 1.81 -1.73 0.15; Mo(s) 2.63 2.65 0.08; Mo(s) 5.88 -0.26 0.03; Mo(s) 6.68 4.09 0.05"}}, "run_times": ["a search for a fragment's poses with the learned potential PET-MAD (98 atoms): 858 s on 16 vCPUs (AMD EPYC).", "a search for a step's saddles with the learned potential PET-MAD (104 atoms): 1,653 s on 16 vCPUs (Intel Xeon).", "rev-vdW-DF2 search for a saddle and its ends in our DFT code, with the learned potential PET-MAD choosing the steps, 2 runs (104 atoms): 958 to 2,521 s each on 16 vCPUs (Intel Xeon).", "rev-vdW-DF2 relaxation of a slab in our DFT code (84 atoms): 71 s on 16 vCPUs (Intel Xeon).", "rev-vdW-DF2 single point on a slab in our DFT code, with a search for lower electronic states, 3 runs (84 to 104 atoms): 73 to 850 s each on 16 vCPUs (AMD EPYC, Intel Xeon).", "r²SCAN+rVV10 single point on a slab in our DFT code, with a search for lower electronic states, 2 runs (84 to 104 atoms): 220 to 295 s each on 16 vCPUs (AMD EPYC).", "optB88-vdW single point on a slab in our DFT code, with a search for lower electronic states, 2 runs (84 to 104 atoms): 70 to 114 s each on 16 vCPUs (AMD EPYC).", "RPBE single point on a slab in our DFT code, with a search for lower electronic states, 2 runs (84 to 104 atoms): 80 to 313 s each on 16 vCPUs (AMD EPYC, Intel Xeon).", "searches for saddles and their ends with a learned potential, and not DFT (104 atoms): 34 s on one shared H100.", "rev-vdW-DF2 force constants of an adsorbate by finite differences in our DFT code, 4 runs (104 atoms): 706 to 1,182 s each on 16 vCPUs (AMD EPYC)."]}